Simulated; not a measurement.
{"formula": "Y2VPt3Ge4", "space_group": "P-4m2", "property": "magnetic moments under pressure", "method": {"name": "r²SCAN, from cells of slightly less and more volume with the shape and atoms relaxed, at 0 K", "program": "dft", "known_error": "In our tests of r²SCAN on three strongly magnetic metals, the net moment's fall with pressure was within 12% of the measured one in two of them, but three times too small in YFe₂, and in 29 crystals whose d ln m/d ln V was 1 or more, another meta-GGA found no magnetic order in half, and typically differed by a factor of two in the rest."}, "notes": ["The values leave out spin–orbit coupling.", "The remaining notes are on the crystal's structure and ground state.", "r²SCAN can give a metal moments that are too large, or that the real one lacks, and can choose the wrong order."], "structure": {"cell": {"a": 4.157, "c": 10.663}, "sites": [["Y", "2g", 0, 0.5, 0.2481], ["V", "1a", 0, 0, 0], ["Pt", "1b", 0.5, 0.5, 0], ["Pt", "2g", 0, 0.5, 0.6327], ["Ge", "1c", 0.5, 0.5, 0.5], ["Ge", "1d", 0, 0, 0.5], ["Ge", "2g", 0, 0.5, 0.8627]], "relaxed_in": "r²SCAN", "starting_structure": "a calculated one from the Alexandria database"}, "values": {"log_moment_slope_with_log_volume": 1.02, "hydrostatic_bulk_modulus_GPa": 136}, "ground_state": {"method": "r²SCAN", "program": "dft", "energy_above_hull_meV_per_atom": 36, "magnetic_order": "antiferromagnetic"}, "notes_on_the_results": {"notes": ["With 2% less and more volume (steps of 0.02 in ln V), and the shape and atoms relaxed, in the same magnetic order, the pressure changes by +2.85 and −2.59 GPa, which is a bulk modulus of 136 GPa. Each 1% of volume changes a by 0.38% and c by 0.23%.", "The integral of the spin density's size, which is 0.31 μB per atom, changes by −2.05% when squeezed and by +2.02% when stretched, so d ln m/d ln V is 1.02."]}, "run_times": {"this_property": ["r²SCAN relaxation in a fixed cell, 5 runs (20 atoms, 243 k-points, spin-polarised): from 48 s to 2.2 min (both of those: 4 steps) on 16 vCPUs, summing to 7.0 min."]}}